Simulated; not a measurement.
{"formula": "CaMn(HAsO4)2·2H2O", "space_group": "P-1", "property": "altermagnetism and spin splitting", "method": {"name": "r²SCAN+U+rVV10 (U = 1.7 eV on Mn)", "program": "dft", "known_error": "Its classing of a given order agreed with a second analysis for all 137 antiferromagnets in our tests, so it is as sure as the calculated order and structure."}, "notes": ["The remaining notes are on the crystal's structure and ground state.", "In our tests on oxides of divalent Mn or Ni, the gap in r²SCAN with a U was mostly too narrow, by up to 1.8 eV.", "r²SCAN+U+rVV10 can choose the wrong magnetic order, or give one to a crystal that really has none."], "values": {"is_altermagnet": false, "largest_spin_moment_within_a_sphere_μB": 4.26}, "structure": {"cell": {"a": 6.938, "b": 7.566, "c": 8.389, "alpha": 83.77, "beta": 82.16, "gamma": 81.4}, "sites": [["Ca", "2i", 0.1297, 0.393, 0.1711], ["Mn", "2i", 0.3348, 0.6545, 0.4228], ["H", "2i", 0.1483, 0.1048, 0.9444], ["H", "2i", 0.2432, -0.0336, 0.6857], ["H", "2i", 0.2213, 0.0175, 0.104], ["H", "2i", 0.2924, 1.0176, 0.341], ["H", "2i", 0.4245, 0.716, 0.0524], ["H", "2i", 0.5013, 0.9267, 0.2643], ["As", "2i", 0.1662, 0.2696, 0.5799], ["As", "2i", 0.3654, 0.6324, 0.8185], ["O", "2i", 0.0546, 0.6291, 0.3456], ["O", "2i", 0.1365, 0.1196, 0.0593], ["O", "2i", 0.1602, 0.1925, 0.402], ["O", "2i", 0.1799, 0.5276, 0.9102], ["O", "2i", 0.2333, 0.092, 0.7214], ["O", "2i", 0.3072, 0.765, 0.6534], ["O", "2i", 0.341, 0.403, 0.5729], ["O", "2i", 0.3627, 0.9101, 0.2867], ["O", "2i", 0.4166, 0.7836, 0.9462], ["O", "2i", 0.4222, 0.5092, 0.205]], "relaxed_in": "r²SCAN+U+rVV10 (U = 1.7 eV on Mn)", "starting_structure": "a measured one from the Crystallography Open Database"}, "ground_state": {"method": "r²SCAN+U+rVV10", "program": "dft", "energy_above_hull_meV_per_atom": 10, "magnetic_order": "antiferromagnetic"}, "notes_on_the_results": {"notes": ["In the calculated order, spins are opposed in all of the Mn–Mn pairs at 3.31 Å. The real crystal's pattern can be another.", "It isn't an altermagnet, since a translation takes one spin's atoms to the other's, which makes the two spins' bands the same at every k-point. None of the orders that were searched is one."]}}